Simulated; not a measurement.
{"formula": "SrSi7P10", "space_group": "P1", "property": "elastic stiffness", "method": {"name": "r²SCAN, from the stresses under strains of about 1% with the atoms relaxed, at 0 K", "program": "dft", "known_error": "In our tests of r²SCAN on semiconductors and insulators without moments, the bulk modulus was typically 6% from the measured one (167 crystals), and the shear modulus 4%, mostly too high (57)."}, "notes": ["The constants are the independent ones, in Voigt's notation, with x along a and y in the plane of a and b.", "The first three moduli are a polycrystal's, as Hill's means of Reuss's and Voigt's bounds, and they give the sound speeds and the Debye temperature. The hydrostatic bulk modulus is a single crystal's, in the limit of zero pressure. The minimum conductivity is Cahill's estimate of what vibrations alone would carry in the same solid fully disordered, at high temperature, and isn't the crystal's.", "An elastically stable crystal can still have unstable vibrations."], "structure": {"cell": {"a": 6.185, "b": 8.095, "c": 8.193, "alpha": 106.77, "beta": 99.14, "gamma": 105.19}, "sites": [["Sr", "1a", -0.0001, 0.0031, 0.0009], ["Si", "1a", 0.0431, 0.8233, 0.4481], ["Si", "1a", 0.2342, 0.5837, 0.0865], ["Si", "1a", 0.4197, 0.2963, 0.7406], ["Si", "1a", 0.4875, 0.6384, 0.5226], ["Si", "1a", 0.5702, 0.0096, 0.363], ["Si", "1a", 0.6662, 0.3803, 0.1713], ["Si", "1a", 0.9501, 0.4617, 0.6196], ["P", "1a", 0.1027, 0.3513, 0.8182], ["P", "1a", 0.2136, 0.7252, 0.6468], ["P", "1a", 0.28, 0.092, 0.4569], ["P", "1a", 0.3508, 0.4269, 0.2509], ["P", "1a", 0.443, 0.8462, 0.081], ["P", "1a", 0.5452, 0.1608, 0.9139], ["P", "1a", 0.6722, 0.5546, 0.7285], ["P", "1a", 0.7579, 0.9046, 0.5586], ["P", "1a", 0.8392, 0.2518, 0.3473], ["P", "1a", 0.9161, 0.6389, 0.1644]], "relaxed_in": "r²SCAN", "starting_structure": "a calculated one from the Open Quantum Materials Database"}, "values": {"bulk_modulus_GPa": 58.5, "shear_modulus_GPa": 36.3, "young_modulus_GPa": 90.2, "poisson_ratio": 0.24, "elastically_stable": true, "elastic_constants_GPa": {"C11": 138, "C12": 30.0, "C13": 21.8, "C22": 108, "C23": 35.1, "C33": 111, "C44": 42.7, "C55": 27.0, "C66": 38.7, "C14": -4.6, "C15": -7.7, "C16": -5.6, "C24": -5.7, "C25": 4.8, "C26": 13.5, "C34": 4.0, "C35": 11.6, "C36": -10.4, "C45": -6.8, "C46": 5.9, "C56": -5.3}, "density_g_per_cm3": 2.69, "hydrostatic_bulk_modulus_GPa": 58.1, "bulk_modulus_bounds_GPa": [58.1, 58.9], "shear_modulus_bounds_GPa": [32.9, 39.6], "universal_anisotropy_index": 1.0, "bulk_over_shear_modulus": 1.61, "young_moduli_along_x_y_z_GPa": [121, 82.0, 87.7], "linear_compressibilities_along_x_y_z_per_TPa": [4.83, 6.0, 6.38], "longitudinal_sound_speed_km_per_s": 6.3, "transverse_sound_speed_km_per_s": 3.67, "mean_sound_speed_km_per_s": 4.07, "debye_temperature_K": 444, "minimum_lattice_thermal_conductivity_W_per_m_K": 1.0}, "ground_state": {"method": "r²SCAN", "program": "dft", "energy_above_hull_meV_per_atom": 0, "magnetic_order": "none"}, "notes_on_the_results": {"notes": ["The remaining notes are on the crystal's structure and ground state.", "At its size, the gap in r²SCAN is typically 20 to 40% too narrow, by our tests, and can be under half the real one."]}, "run_times": {"this_property": ["r²SCAN relaxation in a fixed cell for the elastic constants, 13 runs (18 atoms, 60 k-points): from 15 s (3 steps) to 37 s (6 steps) on 16 vCPUs, summing to 5.8 min."]}}